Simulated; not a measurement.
{"title": "A matched pair for the selective deposition of Mo: MoO₂Cl₂, with SiMe₂(nOct)(NMe₂) as the inhibitor, on TiN(100) and on Al₂O₃", "precursor": "MoO₂Cl₂ [dichlorodioxomolybdenum]", "inhibitor": "SiMe₂(nOct)(NMe₂) [(dimethylamino)dimethyl(octyl)silane]", "co-reactant": "H₂ [hydrogen]", "series": ["Selective deposition: MoO₂Cl₂ [dichlorodioxomolybdenum], after each inhibitor, on two surfaces. The first is bare TiN(100), and the second is amorphous Al₂O₃ with 7.2 OH per nm²"], "method": "Plane-wave PAW DFT, on periodic slabs. Learned potentials quenched any glass and proposed the poses and paths, and r²SCAN+rVV10 refined the lowest, so it gives the structures, bond lengths and charges. The other functionals' energies are single points on those structures, with hybrids only where the slab has a gap. A lower pose or path may exist, and only a few sorts of first reaction were searched. On a layer those were up to three sorts at what is left of the surface, and one attack on the inhibitor.", "known_errors": "Such calculations failed our test of whether they predict a measured selectivity. A kinetic rule, which we fixed beforehand, turned their energies into a call of growth on one surface, on the other, or with no selectivity. It was right for 22 of 50 published cases (44%), where always saying “no selectivity” is right for 25. Of the 25 selective cases it got 6 and had 3 backwards, and it called 9 of the other 25 selective. Where all the functionals agreed it was right for 19 of 38. On 24 further cases it got 11, as does that same guess. This tests the slabs, the energies and that rule together, and says nothing of any one energy's accuracy. The simpler comparisons of rates that are given here weren't tested themselves, and neither they nor the methods' agreement should be read as a forecast of whether or where a film grows. Each surface is one small, ideal patch, which is taken to stay as it is. A rate is that of the most reactive site that was found, however scarce, so a face with few such sites can seem as reactive as one with many. Steps, grain boundaries, dirt, later reactions, the precursor's decomposition in the gas and the growth of nuclei are left out, so a ratio of first steps' rates isn't a film's selectivity. This method's transition states missed our check against measurements: r²SCAN+rVV10 put 18 of 19, mostly of small molecules on silicon and metals, lower against the gas than experiments do, and was off by 0.38 eV on average (76% of their mean size, or 3.7 decades in a rate at 250 °C), and rev-vdW-DF2 by 0.30 eV (59%). A second check judged r²SCAN+rVV10's mean errors by pass marks that we fixed beforehand. Its measurements are mostly of small molecules, and its desorptions mostly of weakly bound ones, near 200 K. The 55 free-energy barriers to desorption from metals were 22% off, mostly too high, which passes, but is no better than guessing one value for all (rev-vdW-DF2 was 30% off, mostly too low, and misses). Without Au and Ag r²SCAN+rVV10's error is 32%, which would miss. The 31 on bare oxides and graphite were 18% off, which passes (rev-vdW-DF2 was 29% off, and misses). The 20 prefactors of desorption were 1.5 decades off, mostly too high, which only just passes, but is no better than guessing one value for all. The 16 free-energy barriers to a first reaction on metals were 26% off, mostly too low, which misses (rev-vdW-DF2 was 26% off, mostly too low, and misses). The 14 free-energy barriers to a layer's decomposition on metals were 51% off, mostly too high, which misses, and is no better than guessing one value for all (rev-vdW-DF2 was 50% off, and misses). The worst was four times too high, in a perfect layer that left its fragments no free site, and 3 more layers gave no value. The 10 chances that a precursor reacts at a collision were 4.2 decades off, too high in 8, which misses, and is no better than guessing one value for all (rev-vdW-DF2 was 4.0 decades off, too high in 8, and misses). About half of those references are our estimates from the dose that saturates a face, whereas the calculation is for its best site. The 12 chances that H₂ or CH₄ reacts at a collision with a metal were 1.6 decades off, too high in 12, which passes (rev-vdW-DF2 was 1.0 decades off, too high in 10, and passes). The 43 full layers' densities were 27% off, which misses. On metals the outcome was right for 42 of 43 molecules that react on heating, and 18 of 27 that leave whole, which misses. Another 5 of its slowest cases hadn't ended. No rate was checked for a precursor of Mo, Ru or Hf, on a native oxide, or for any precursor on a layer. The Al₂O₃ slab isn't in its lowest form. The values here count from the slab as it was prepared, unless they say otherwise.", "definitions": "Energies are electronic ones, in eV, with no zero-point term. A binding energy, a top and a reaction energy count from the surface and the molecule apart, and are negative where they lie lower. A reaction's top is its highest saddle, or what stands in for one, and its products may lie higher still. Its barrier is that top above the whole molecule's bound state, as it's given. No barrier was searched between that state and the gas or a path's start, so the desorption barrier is taken as the binding's size. A reaction's values are those of the site where its path was followed, and its product may lie lower at another. A table of the fastest reaction's rates takes each method's own fastest at each temperature. But on a layer each reaction's way in from the gas was followed too, and gives the top where it's the harder step. A layer's loss counts from the intact layer, with any co-reactant apart. It's that of one of the better-held molecules, so a weaker one may go sooner, and the last ones later. A method that has no value for it is given r²SCAN+rVV10's in the fates. Those and the uptakes are a freshly dosed layer's, before any co-reactant. A star marks what is bound to the surface, and ·H a molecule or ligand that has taken up a hydrogen.", "rates": {"about": "Rates are by transition-state theory, from each named method's energies on r²SCAN+rVV10's structures, with a value for each temperature. The spread is the range of the methods' logarithms. rev-vdW-DF2 and optB88-vdW are close kin, so their agreement shows little. Gases are ideal, with their translation, rigid rotation, symmetry number and spin. Calculated vibrations are r²SCAN+rVV10's harmonic ones, of the whole molecule and of the surface's light atoms that it engages. A small imaginary one counts as real, and any under 50 cm⁻¹ is raised to that. Estimated vibrations come from a rule of ours, which turns a gas's rigid motions into soft vibrations and is fitted to calculated ones, so their prefactors are only typical ones. On 919 calculated states, most of them outside that fit, it misses the free energy's thermal part by 12% on average (about 13-fold in a rate at 280 °C), and by far more with bulky ligands, so it's shifted to match a like calculated state where there is one. Every site is taken to cover 0.2 nm², to match the calculated one, to ignore its neighbours and to trap each molecule that strikes it while it's empty. Desorption follows from that by detailed balance. “At once” marks a constant over kT/h, about 10¹³ s⁻¹, where this theory fails and no spread is given. A reaction's rate is how fast an unreacted site is converted for good, if that were its only reaction. A product can fall back until its by-product leaves, or until a further step uses it up, which is assumed to take a second. Only the time that a site spends unreacted is counted, so a rate can exceed that step's. A layer's group that leaves as a molecule counts as lost only once it's in the gas. An H atom that splits off an arriving molecule on a metal is assumed not to return. The rate includes the wait for a molecule, so it can't exceed the collisions, and methods that all reach that limit may still differ on the barrier. Tunnelling, other conformers and a weakly bound molecule's free gliding are left out, so the spread isn't the whole error. These are single steps on an ideal face, and not rates of growth.", "celsius": [250, 400, 550], "pressures_Pa": {"precursor": 10, "inhibitor": 100, "co-reactant": 100}}, "surfaces": {"TiN(100)": {"is": "bare TiN(100)", "work_function_eV": {"r²SCAN+rVV10": 2.79}}, "Al₂O₃": {"is": "amorphous Al₂O₃ with 7.2 OH per nm²", "note": "This is one patch of 1.1 nm² of one glass, whose sites differ from each other and from other patches'.", "slab's_band_edges_from_the_vacuum_eV": {"r²SCAN+rVV10": {"highest_filled": -6.72, "lowest_empty": -2.13}, "HSE06-D3(BJ)": {"highest_filled": -7.6, "lowest_empty": -1.92}}}}, "precursor_on_the_clean_surfaces": {"TiN(100)": {"cell": "1.16 nm², 104 atoms before the gas, 3×3 k-points and 540 eV", "whole_molecule": {"held_by": "2 bonds between its O and the face's Ti, 1 bond between its Mo and the face's N and 2 bonds between its Cl and the face's Ti", "shortest_distances_Å": {"its O to the face's Ti": 1.91, "its Mo to the face's N": 2.03, "its Cl to the face's Ti": 2.45}, "its_most_stretched_bond": "Mo–Cl, by 13%", "bader_charge_of_the_bound_molecule_e": -1.6, "binding_energy_eV": {"r²SCAN+rVV10": -4.87, "rev-vdW-DF2": -4.16, "optB88-vdW": -4.36, "spread": "0.71 eV (15%)"}, "vibrations": "calculated", "desorption": {"log10_rate_constant_per_second": {"r²SCAN+rVV10": [-27.1, -16.9, -10.5], "rev-vdW-DF2": [-20.3, -11.6, -6.1], "optB88-vdW": [-22.2, -13.1, -7.4], "spread": [6.8, 5.3, 4.4]}}}}, "Al₂O₃": "It isn't given here."}, "inhibitor_on_the_clean_surfaces": {"TiN(100)": {"cell": "1.78 nm², 160 atoms before the gas, 3×3 k-points and 510 eV", "doubts": ["Some of these results are doubtful; see the notes after them."], "whole_molecule": {"held_by": "1 bond between its N and the face's Ti", "shortest_distances_Å": {"its N to the face's Ti": 2.55}, "its_most_stretched_bond": "Si–N, by 4%", "bader_charge_of_the_bound_molecule_e": -0.13, "binding_energy_eV": {"r²SCAN+rVV10": -1.89, "rev-vdW-DF2": -1.55, "optB88-vdW": -1.92, "spread": "0.37 eV (20%)"}, "vibrations": "calculated", "desorption": {"log10_rate_constant_per_second": {"r²SCAN+rVV10": [3.9, 7.8, 10.3], "rev-vdW-DF2": [7.2, 10.4, 12.3], "optB88-vdW": [3.7, 7.6, 10.1], "spread": [3.5, 2.8, 2.2]}}}, "other_reactions": [{"equation": "SiMe₂(nOct)(NMe₂) → C₁₂H₂₈NSi* + H*, by C–H scission, with the H going to the face's N", "doubts": ["Some of these results are doubtful; see the notes after them."], "r²SCAN+rVV10": {"reaction_energy_eV": -0.81}, "notes_on_the_results": {"doubts": ["At 400 °C its product mostly falls back.", "On its path the molecule comes near its periodic image, so the values include that contact."]}}, {"equation": "SiMe₂(nOct)(NMe₂) → SiMe₂(nOct)* + NMe₂* (one of its paths)", "doubts": ["Some of these results are doubtful; see the notes after them."], "r²SCAN+rVV10": {"reaction_energy_eV": -1.13}, "notes_on_the_results": {"doubts": ["At 400 °C its product mostly falls back.", "Its reaction energy is that of a lower form of the product, to which no way was calculated."]}}, {"equation": "SiMe₂(nOct)(NMe₂) → SiMe₂(nOct)* + NMe₂* (one of its paths)", "doubts": ["Some of these results are doubtful; see the notes after them."], "r²SCAN+rVV10": {"reaction_energy_eV": -1.39}, "notes_on_the_results": {"doubts": ["At 400 °C its product mostly falls back.", "On its path the molecule comes near its periodic image, so the values include that contact."]}}], "notes_on_the_results": {"doubts": ["The bound molecule comes within 2.4 Å of its periodic image, so its energy includes that contact."]}}, "Al₂O₃": {"cell": "2.22 nm², 222 atoms before the gas, 1×1 k-points and 540 eV", "doubts": ["Some of these results are doubtful; see the notes after them."], "whole_molecule": {"held_by": "1 bond between its N and the face's Al", "shortest_distances_Å": {"its N to the face's Al": 2.11}, "its_most_stretched_bond": "Si–N, by 6%", "bader_charge_of_the_bound_molecule_e": 0.02, "binding_energy_eV": {"r²SCAN+rVV10": -1.76, "rev-vdW-DF2": -1.51, "optB88-vdW": -2.0, "HSE06-D3(BJ)": -1.79, "ωB97M-V": -1.96, "spread": "0.49 eV (28%)"}, "vibrations": "calculated", "desorption": {"log10_rate_constant_per_second": {"r²SCAN+rVV10": [7.2, 10.6, 12.7], "rev-vdW-DF2": [9.6, 12.5, "at once"], "optB88-vdW": [4.9, 8.8, 11.3], "HSE06-D3(BJ)": [6.9, 10.4, 12.6], "ωB97M-V": [5.3, 9.1, 11.5], "spread": [4.7, 3.7, null]}}}, "other_reactions": [{"equation": "SiMe₂(nOct)(NMe₂) → SiMe₂(nOct)* + NMe₂*", "r²SCAN+rVV10": {"reaction_energy_eV": -0.72}, "notes_on_the_results": {"doubts": ["At 400 °C its product mostly falls back.", "A path with a saddle 0.25 eV lower was passed over, for its poorer product or its other stages."]}}], "notes_on_the_results": {"doubts": ["The bound molecule comes within 2.6 Å of its periodic image, so its energy includes that contact."]}}}, "inhibitor_layers": {"TiN(100)": {"form": "a layer of SiC₁₂H₂₈N from SiMe₂(nOct)(NMe₂), held by C–Ti and N–Ti bonds (SiMe₂(nOct)(NMe₂) → SiC₁₂H₂₈N* + ½ H₂)", "molecules_in_the_cell": 2, "molecules_per_nm2": 1.1, "height_Å": 5.7, "bonds_to_the_face": {"C–Ti": {"for_each_molecule": 1.0, "mean_Å": 2.25}, "N–Ti": {"for_each_molecule": 1.0, "mean_Å": 2.41}}, "share_of_the_face_hidden_from_above": 0.84, "widest_opening_from_above_Å": 2.3, "widest_opening_with_one_missing_Å": 7.2, "loss_by_heat": {"equation": "C₁₂H₂₈NSi* → CH₃* + C₁₁H₂₅NSi*", "doubts": ["Only the scission of one of each molecule's Si–C bonds was searched. Its other bonds may part far sooner.", "Some of these results are doubtful; see the notes after them."], "reaction_energy_eV": {"r²SCAN+rVV10": 1.86, "rev-vdW-DF2": 1.92, "optB88-vdW": 1.86, "spread": "0.06 eV (3%)"}, "vibrations": "calculated and estimated", "log10_rate_of_crossing_its_top_per_molecule_per_second": {"r²SCAN+rVV10": [-5.2, -1.1, 1.4], "rev-vdW-DF2": [-5.8, -1.6, 1.1], "optB88-vdW": [-5.2, -1.1, 1.5], "spread": [0.6, 0.5, 0.4]}, "notes_on_the_results": {"doubts": ["By r²SCAN+rVV10 at 400 °C its product mostly falls back, so its rate of crossing is an upper limit on its decomposing by this path.", "A stretch of its way has no located saddle, and a higher one may lie there.", "Its saddle is very loose, or another motion's.", "In C₁₂H₂₈NSi* → CH₃* + C₁₁H₂₅NSi* nothing was followed to the gas. Its products lie where the path ended, which may be far above their lowest places. So the molecule may decompose nearly as fast as it crosses that top."]}}, "loss_by_H₂": {"equation": "C₁₂H₂₈NSi* + H₂ → SiMe₂(nOct)(NMe₂) + H*", "doubts": ["Some of these results are doubtful; see the notes after them."], "reaction_energy_with_the_by_product_in_the_gas_eV": {"r²SCAN+rVV10": 1.63, "rev-vdW-DF2": 1.45, "optB88-vdW": 1.89, "spread": "0.44 eV (27%)"}, "vibrations": "calculated", "log10_rate_per_molecule_per_second": {"r²SCAN+rVV10": [-5.3, -1.9, -0.7], "rev-vdW-DF2": [-3.8, -2.1, -1.2], "optB88-vdW": [-7.7, -3.6, -1.5], "spread": [3.9, 1.7, 0.8]}, "notes_on_the_results": {"doubts": ["On its path the molecule comes near its periodic image, so the values include that contact."]}}}, "Al₂O₃": {"form": "a layer of SiC₁₀H₂₃ from SiMe₂(nOct)(NMe₂), held by Si–O bonds, in place of some of the face's H (SiMe₂(nOct)(NMe₂) + H* → SiC₁₀H₂₃* + C₂H₇N)", "molecules_in_the_cell": 3, "molecules_per_nm2": 2.7, "height_Å": 8.6, "bonds_to_the_face": {"Si–O": {"for_each_molecule": 1.0, "mean_Å": 1.63}}, "share_of_the_face_hidden_from_above": 1.0, "widest_opening_from_above_Å": 0.2, "widest_opening_with_one_missing_Å": 1.2, "face's_protons_left_in_the_cell": {"O–H": 5}, "loss_by_heat": {"equation": "C₁₀H₂₃OSi* + H* → C₁₀H₂₄OSi", "doubts": ["Some of these results are doubtful; see the notes after them."], "note": "In r²SCAN+rVV10 its top is crossed far faster than this, and the rate is set by the escape of what leaves.", "reaction_energy_with_the_by_product_adsorbed_eV": {"r²SCAN+rVV10": 0.27, "rev-vdW-DF2": 0.19, "optB88-vdW": 0.19, "HSE06-D3(BJ)": 0.27, "ωB97M-V": 0.27, "spread": "0.08 eV (30%)"}, "reaction_energy_with_the_by_product_in_the_gas_eV": {"r²SCAN+rVV10": 1.93, "rev-vdW-DF2": 1.68, "optB88-vdW": 2.31, "HSE06-D3(BJ)": 2.07, "ωB97M-V": 2.17, "spread": "0.63 eV (33%)"}, "vibrations": "calculated", "log10_rate_per_molecule_per_second": {"r²SCAN+rVV10": [3.6, 7.4, 9.8], "rev-vdW-DF2": [5.9, 9.3, 11.2], "optB88-vdW": [-0.1, 4.6, 7.5], "HSE06-D3(BJ)": [2.3, 6.4, 9.0], "ωB97M-V": [1.3, 5.7, 8.4], "spread": [6.0, 4.7, 3.7]}, "notes_on_the_results": {"doubts": ["On its path the molecule comes near its periodic image, so the values include that contact.", "The layer is crowded, in that its weakest molecule gains 0.5 eV less than a lone one in r²SCAN+rVV10. Any one molecule's loss can relieve that, so a fast loss may only thin the layer."]}}, "loss_by_H₂": {"equation": "C₁₀H₂₃OSi* + H₂ → C₁₀H₂₄OSi + H*", "doubts": ["Some of these results are doubtful; see the notes after them."], "reaction_energy_with_the_by_product_in_the_gas_eV": {"r²SCAN+rVV10": 2.58, "rev-vdW-DF2": 2.35, "optB88-vdW": 3.04, "HSE06-D3(BJ)": 2.54, "ωB97M-V": 2.8, "spread": "0.69 eV (27%)"}, "vibrations": "calculated", "log10_rate_per_molecule_per_second": {"r²SCAN+rVV10": [-13.4, -9.2, -6.9], "rev-vdW-DF2": [-12.9, -9.2, -6.9], "optB88-vdW": [-17.7, -11.1, -7.4], "HSE06-D3(BJ)": [-13.0, -9.0, -6.7], "ωB97M-V": [-15.3, -9.9, -7.4], "spread": [4.8, 2.1, 0.7]}, "notes_on_the_results": {"doubts": ["On its path the molecule comes near its periodic image, so the values include that contact.", "This is of H₂'s binding. One of the face's protons moved to, or well towards, another atom under the bound molecule. The binding includes that, and no barrier to it was searched for.", "The layer is crowded, in that its weakest molecule gains 0.5 eV less than a lone one in r²SCAN+rVV10. Any one molecule's loss can relieve that, so a fast loss may only thin the layer."]}}}}, "precursor_on_a_full_layer": {"TiN(100)": "It wasn't calculated, since this layer isn't shown to stay at any of these temperatures, by any of the methods.", "Al₂O₃": {"note": "These take the layer as given, though r²SCAN+rVV10 doesn't show it to stay at 250 or 400 or 550 °C.", "cell": "1.11 nm², with 210 atoms in the slab and its layer, 1×1 k-points and a cutoff of 540 eV", "doubts": ["Some of these results are doubtful; see the notes after them."], "whole_molecule": {"held_by": "no bond or hydrogen bond, going by distances", "shortest_distances_Å": {"its O to an inhibitor's H": 2.52}, "height_of_its_Mo_above_the_undisturbed_layer's_highest_heavy_atom_Å": -3.2, "bader_charge_of_the_bound_molecule_e": -0.03, "binding_energy_eV": {"r²SCAN+rVV10": -0.63, "rev-vdW-DF2": -0.58, "optB88-vdW": -0.82, "HSE06-D3(BJ)": -0.76, "ωB97M-V": -0.66, "spread": "0.24 eV (38%)"}, "vibrations": "estimated", "desorption": {"log10_rate_constant_per_second": {"r²SCAN+rVV10": [11.8, 12.8, "at once"], "rev-vdW-DF2": [12.2, "at once", "at once"], "optB88-vdW": [9.9, 11.4, 12.3], "HSE06-D3(BJ)": [10.4, 11.8, 12.6], "ωB97M-V": [11.5, 12.6, "at once"], "spread": [2.3, null, null]}}}, "other_reactions": [{"equation": "O–[C₁₀H₂₃Si]* + MoO₂Cl₂ → O–MoOCl₂(O[C₁₀H₂₃Si])*, where the inhibitor's group is in square brackets", "doubts": ["Some of these results are doubtful; see the notes after them."], "r²SCAN+rVV10": {"reaction_energy_eV": -0.94}, "notes_on_the_results": {"doubts": ["At 400 °C its product mostly falls back.", "Its saddle wasn't followed down to the reactants and the products.", "Other bonds changed too, or an inhibitor was pushed up, and the energies include that."]}}], "notes_on_the_results": {"doubts": ["D3's coefficients for Mo switch near these structures, by a step of about 0.15 eV for each such atom, so HSE06-D3(BJ)'s values are less sure."]}}}, "precursor_on_a_layer_with_one_molecule_missing": {"TiN(100)": "It wasn't calculated, since this layer isn't shown to stay at any of these temperatures, by any of the methods.", "Al₂O₃": {"note": "These take the layer as given, though r²SCAN+rVV10 doesn't show it to stay at 250 or 400 or 550 °C.", "cell": "1.11 nm², with 177 atoms in the slab and its layer, 1×1 k-points and a cutoff of 540 eV", "doubts": ["Some of these results are doubtful; see the notes after them."], "whole_molecule": {"held_by": "no bond or hydrogen bond, going by distances", "shortest_distances_Å": {"its Mo to an inhibitor's H": 3.02}, "height_of_its_Mo_above_the_undisturbed_layer's_highest_heavy_atom_Å": -0.9, "bader_charge_of_the_bound_molecule_e": -0.02, "binding_energy_eV": {"r²SCAN+rVV10": -0.52, "rev-vdW-DF2": -0.45, "optB88-vdW": -0.67, "HSE06-D3(BJ)": -0.64, "ωB97M-V": -0.54, "spread": "0.22 eV (42%)"}, "vibrations": "estimated", "desorption": {"log10_rate_constant_per_second": {"r²SCAN+rVV10": [12.8, "at once", "at once"], "rev-vdW-DF2": ["at once", "at once", "at once"], "optB88-vdW": [11.4, 12.5, 13.2], "HSE06-D3(BJ)": [11.6, 12.7, "at once"], "ωB97M-V": [12.6, "at once", "at once"]}}}, "other_reactions": [{"equation": "O–[C₁₀H₂₃Si]* + MoO₂Cl₂ → O–MoOCl₂(O[C₁₀H₂₃Si])*, where the inhibitor's group is in square brackets", "r²SCAN+rVV10": {"reaction_energy_eV": -0.95}, "notes_on_the_results": {"doubts": ["At 400 °C its product mostly falls back."]}}], "notes_on_the_results": {"doubts": ["The whole precursor also has a lower state between the inhibitors. In r²SCAN+rVV10 it lies at -1.35 eV from the gas, and a held structure on that way in at -0.39. The rates don't wait in it, and so may be too high where it's cool.", "D3's coefficients for Mo switch near these structures, by a step of about 0.11 eV for each such atom, so HSE06-D3(BJ)'s values are less sure."]}}}, "comparison": {"about": "These are calculated steps on ideal slabs, and no forecast of whether or where a film grows, even where the methods agree. A rule that we built on such steps called 22 of 50 published cases of selective deposition rightly (44%), where always saying “no selectivity” gets 25. What follows comes from the same states as the rates above. The precursor's uptake is how often an empty site gains it for at least a second. Where the bound molecule stays that long, every collision is assumed to count, less any that a calculated saddle before that state turns back. Otherwise it's the collisions times the chance of its likeliest reaction that leaves its central atom there. It has a range where a product can fall back or carry that atom off, or where the whole molecule, if it ignored its neighbours, would fill most sites but leaves within a second, as the further step that uses that state up takes a second or no time. Where r²SCAN+rVV10 has a by-product leave within that second, its calculated exit is the further step, and gives no range. By our own criterion the inhibitor stays where a lone molecule takes the layer's form within 100 s at 100 Pa, and then can't return to the gas within a second. A form that loses an H to a metal, or an acidic one to a bare metallic nitride's N or a metal's adsorbed O (whose hop to the metal is assumed), stays instead unless it's over 0.2 eV uphill in free energy, with that H adsorbed or gone as H₂ at 0.1 Pa, and always where we lack the H's energy. The layer is then taken to be complete, unless heat removes one of its molecules, or takes one over the top of a scission on a metal (other than a β hydrogen's), within a second, which may only thin it, and the precursor then has no rate. Nor has it where a form that wouldn't last crosses such a top, or loses one of two fragments other than H, sooner than it returns to the gas. Otherwise, where no form stays the surface is taken to be clean, though a few molecules may still break there, and where only another form does, whose layer wasn't calculated, the precursor has no rate. A layer is full by our own cut-off on what a further molecule gains, and a missing molecule's site is as it was before the inhibitor came. Further bonds, cross-links and reactions of a molecule's leftover ligands are left out, and only a few sorts of loss were searched. A form that has given off a by-product is assumed not to return, though on a hydroxylated oxide it might, by taking a neighbouring OH's proton.", "the_inhibitor's_fate": {"TiN(100)": {"note": "These leave out a possible way of decomposing, which wasn't searched.", "r²SCAN+rVV10": ["reacts too slowly to stay", "reacts too slowly to stay", "reacts too slowly to stay"], "rev-vdW-DF2": ["reacts too slowly to stay", "reacts too slowly to stay", "doesn't stay"], "optB88-vdW": ["reacts too slowly to stay", "reacts too slowly to stay", "reacts too slowly to stay"]}, "Al₂O₃": {"r²SCAN+rVV10": ["thins or decomposes", "thins or decomposes", "thins or decomposes"], "rev-vdW-DF2": ["thins or decomposes", "reacts too slowly to stay", "reacts too slowly to stay"], "optB88-vdW": ["stays", "thins or decomposes", "thins or decomposes"], "HSE06-D3(BJ)": ["thins or decomposes", "thins or decomposes", "thins or decomposes"], "ωB97M-V": ["thins or decomposes", "thins or decomposes", "thins or decomposes"]}}}, "run_times": {"about": "Measured hours of all the calculations that this pair draws on, most of which other records share. A card is a GPU.", "programs": ["dft", "dft", "PET-MAD-S 1.6.0", "dft-python", "simple-dftd3 1.7"], "r²SCAN+rVV10": {"core_hours": 4938.33}, "rev-vdW-DF2": {"core_hours": 229.3}, "optB88-vdW": {"core_hours": 328.02}, "HSE06-D3(BJ)": {"core_hours": 97.11, "card_hours": 0.01}, "ωB97M-V": {"core_hours": 495.94, "card_hours": 0.02}, "searches, and other runs": {"core_hours": 1090.31, "card_hours": 0.27}}}